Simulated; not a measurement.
{"formula": "MnMoO4", "space_group": "C2/m", "property": "relaxed structure and ground state", "method": {"name": "revPBE", "program": "dft", "in_general": "The crystal is relaxed with density functional theory in a plane-wave PAW code, using revPBE, a GGA functional, with spin. DFT starts from a learned potential's guess (PET-MAD or PET-OMat) where that lies near the starting structure, and from the starting structure too where the guess goes far. A few collinear magnetic orders are tried wherever a moment survives, and the relaxation keeps the starting symmetry unless such an order lowers it. All this is at 0 K, for perfectly ordered crystals, without zero-point energy, spin–orbit coupling, a Hubbard U or long-range dispersion forces."}, "values": {"volume_Å3_per_atom": 15.05, "density_g_per_cm3": 3.95, "formation_energy_eV_per_atom": -1.779, "band_gap_eV": 1.68, "least_direct_gap_eV": 1.71, "magnetic_order": "antiferromagnetic", "net_spin_moment_μB_per_formula_unit": 0.0, "largest_atomic_spin_moment_μB": 4.06}, "structure": {"cell": {"a": 10.675, "b": 9.731, "c": 7.222, "beta": 105.64}, "sites": [["Mn", "4g", 0, 0.1874, 0], ["Mn", "4i", 0.2072, 0, 0.3645], ["Mo", "4h", 0, 0.2529, 0.5], ["Mo", "4i", 0.2716, 0, 0.9059], ["O", "4i", 0.1443, 0, 0.0379], ["O", "4i", 0.2047, 0, 0.6528], ["O", "8j", 0.042, 0.155, 0.3094], ["O", "8j", 0.1349, 0.3496, 0.0312], ["O", "8j", 0.1367, 0.3555, 0.6038]], "relaxed_in": "revPBE", "starting_structure": "a measured one from the Crystallography Open Database", "before_relaxation": {"space_group": "C2/m", "cell": {"a": 10.469, "b": 9.516, "c": 7.143, "beta": 106.28}, "sites": [["Mn", "4g", 0, 0.183, 0], ["Mn", "4i", 0.2047, 0, 0.3613], ["Mo", "4h", 0, 0.2516, 0.5], ["Mo", "4i", 0.2707, 0, 0.905], ["O", "4i", 0.1413, 0, 0.0365], ["O", "4i", 0.2029, 0, 0.6534], ["O", "8j", 0.0416, 0.1545, 0.3096], ["O", "8j", 0.1355, 0.3496, 0.0302], ["O", "8j", 0.1369, 0.3548, 0.6083]]}}, "measured": ["Measured at an unlisted temperature: a = 10.469 Å, b = 9.516 Å, c = 7.143 Å and β = 106.28° (Abrahams and Reddy, Journal of Chemical Physics 43, 2533, 1965; COD 1527061). The relaxed volume is 5.8% larger. In the measured cell, the relaxed fractional coordinates put every atom within 0.05 Å of its measured place."], "notes_on_the_results": {"notes": ["Relaxed MnMoO₄: space group C2/m, 24 atoms in the primitive cell, 15.05 Å³ per atom, 3.95 g/cm³", "Neighbours: Mn1 and Mn2 have 6 O at 2.09 to 2.36 Å [MnO₆ octahedron, uneven bonds, angles 79 to 99°]. Mo1 and Mo2 have 4 O at 1.76 to 1.86 Å [MoO₄ tetrahedron, angles 106 to 117°]. O1 has 1 Mo at 1.86 Å and 3 Mn (1 at 2.27 and 2 at 2.36 Å). O2, O4 and O5 have 1 Mo at 1.76 to 1.77 Å and 1 Mn at 2.09 to 2.15 Å (Mo–O–Mn 156 to 167°). O3 has 1 Mo at 1.83 Å and 2 Mn at 2.18 and 2.27 Å. The shortest Mn–Mn distance is 3.47 Å and Mn–Mo 3.56 Å.", "Formation energy: −1.779 eV per atom, from α-Mn (space group I-43m, taken as ferrimagnetic, unlike the real metal), bcc Mo (space group Im-3m) and O₂ molecules.", "Magnetism: antiferromagnetic, with no net moment. Spins are parallel out to 5.23 Å, and opposed in all of the Mn2–Mn2 pairs at 5.30 Å and in all of the Mn1–Mn1 pairs at 5.47 Å. The moments within atomic spheres, whose radii are about 0.4 of each atom's shortest bond and so grow with it, are Mn1 ±4.06, Mn2 ±4.03, Mo2 ±0.04 μB.", "This is the lowest state found from 22 collinear starts. On the structure relaxed from parallel spins, rougher runs with fewer k-points give the states these energies in meV per Mn, by the share of pairs that are opposed: this order (none of Mn1–Mn2 at 3.47 Å, none of Mn2–Mn2 at 5.23 Å and all at 5.30 Å), −14.6; none of Mn1–Mn2 at 3.47 Å, half of Mn2–Mn2 at 5.23 Å and all at 5.30 Å, −13.6; half of Mn1–Mn2 at 3.47 Å, all of Mn2–Mn2 at 5.23 Å and none at 5.30 Å, −13.5; all of Mn1–Mn2 at 3.47 Å, none of Mn2–Mn2 at 5.23 Å and all at 5.30 Å, −12.5; parallel, 0. With the full k-points, and relaxed only where that promised a gain, this state lies 14.6 meV per Mn below parallel spins. Relaxing this order promised next to no gain, so its structure is the one to which the parallel start relaxed. The list leaves out further states, from −13.5 up.", "Band gap (revPBE): 1.68 eV, indirect. The least direct gap is 1.71 eV. That is in the zone of the magnetic cell, which is twice as large as the crystal's primitive cell and folds its bands."]}, "run_times": {"this_calculation": ["The learned potential PET-OMat, first guess at the structure, which DFT may not use (24 atoms): 8 s on 4 vCPUs (AMD EPYC).", "revPBE single point, 12 runs (spin-polarised): from 15 s (24 atoms, 24 k-points, light settings) to 50 s (24 atoms, 32 k-points) on 4 vCPUs (Intel Xeon), summing to 4.5 min.", "revPBE single point, 19 runs (spin-polarised): from 9 s to 44 s (both of those: 48 atoms, 12 k-points, light settings) on 16 vCPUs, summing to 6.0 min.", "revPBE relaxation (24 atoms, 32 k-points, spin-polarised, 6 steps): 14 s on 16 vCPUs (Intel Xeon).", "revPBE single point with band energies, 2 runs (48 atoms, 60 k-points, spin-polarised): 73 s (bands at 26 k-points) and 2.4 min (bands at 51 k-points) on 16 vCPUs.", "Together these used 2.9 vCPU-hours."]}}